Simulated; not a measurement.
{"formula": "Zr6P5", "space_group": "C2/m", "property": "Bader charges", "method": {"name": "r²SCAN, with Bader's analysis of the density", "program": "our DFT code", "known_error": "In our tests on over 100 crystals, our DFT code's and VASP's mean charges of an element differed by 0.01 e in the median, and by about 0.3 e at most, in perchlorates, where our DFT code's match a calculation with all the electrons."}, "notes": ["Sites are numbered by element in the order of the structure's list, and are given only where an element's atoms differ by 0.05 e or more.", "A Bader charge is not an oxidation state: in a salt it's usually smaller, and in an alloy it also counts how the atoms share the space.", "Our own script averages the atoms' charges, and gives any maximum of the density on a bond between two like atoms of a non-metal or metalloid to those atoms.", "Electrons between the atoms, as in an electride, count as an atom's unless the density has a maximum there."], "structure": {"cell": {"a": 6.43, "b": 11.106, "c": 6.436, "beta": 109.34}, "sites": [["Zr", "4i", 0.2372, 0, 0.7615], ["Zr", "8j", 0.2405, 0.1756, 0.2458], ["P", "2a", 0, 0, 0], ["P", "4g", 0, 0.3357, 0], ["P", "4h", 0, 0.1659, 0.5]], "relaxed_in": "r²SCAN", "starting_structure": "a calculated one from the Alexandria database"}, "values": {"mean_charges_e": {"Zr": 1.56, "P": -1.87}, "charges_of_unlike_sites_e": {"P1": -1.83, "P2": -1.85, "P3": -1.91}, "mean_basin_volumes_Å3": {"Zr": 16.1, "P": 24.0}}, "ground_state": {"method": "r²SCAN", "program": "our DFT code", "energy_above_hull_meV_per_atom": 63, "magnetic_order": "none"}, "run_times": {"this_property": ["Our DFT code, r²SCAN single point with Bader charges (11 atoms, 8×8×8 k-mesh): 16 s on 16 vCPUs (AMD EPYC)."]}}